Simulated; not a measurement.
{"formula": "Ba3Si2B6O16", "space_group": "P-1", "property": "lattice thermal conductivity", "of": {"temperature_K": 600}, "method": {"name": "the phonons' Boltzmann equation with three-phonon, four-phonon and isotope scattering, and wave-like tunnelling between branches, on forces from r²SCAN", "program": "The DFT code, phono3py 4.13 and FourPhonon 1.3, with our own scripts for the force constants", "known_error": "In our test of r²SCAN near 300 K on 44 crystals that are bonded in three dimensions, it lay typically 13% above single crystals' measured values and 50% above polycrystals', and one in ten was off by a factor of 2."}, "notes": ["The conductivity is a mean over directions, for the perfect lattice as it is at 0 K, whether or not that survives to this temperature.", "The force constants were fitted to the forces in 142 randomly displaced supercells, with Born charges found by perturbation theory with r²SCAN.", "The strongest bonds set the cubic forces' share, which says little of a loosely held atom.", "The carriers' medians are weighted by the heat that each mode carries, and that of the free path needn't be the product of the other two. These medians follow whichever modes still carry the heat, so more scattering can raise them.", "The carriers' speed along a direction is only its part that way, and the figures that name no direction are of the mean.", "Branches are counted from the lowest at each wavevector.", "The phonons' mesh has 225 wavevectors, and a listed mode's share of the heat is that of all its equivalent wavevectors together. The modes nearest Γ also stand for the longer waves that the mesh misses, so their shares, and those of the lowest frequencies, depend on the mesh. The four-phonon rates are sampled at random, so the lifetime and share of a mode that is scattered mostly that way can be far off.", "Tunnelling between branches is in the conductivity, and is left out of the shares of the heat and of the medians.", "The grains' walls are taken to scatter every phonon. The values by axis within one grain have the bulk crystal's tunnelling.", "An element's sites are numbered in the order in which the structure lists them.", "Wavevectors q are in the reciprocal axes of the conventional cell.", "The remaining notes are on the crystal's structure and ground state.", "The gap in r²SCAN is typically 20 to 30% too narrow, by our tests."], "structure": {"cell": {"a": 5.032, "b": 7.572, "c": 8.547, "alpha": 77.17, "beta": 77.73, "gamma": 87.36}, "sites": [["Ba", "1a", 0, 0, 0], ["Ba", "2i", 0.1211, 0.5798, 0.7341], ["Si", "2i", 0.2589, 0.1738, 0.5595], ["B", "2i", 0.3167, 0.7597, 0.296], ["B", "2i", 0.469, 0.3047, 0.9755], ["B", "2i", 0.4787, 0.0916, 0.253], ["O", "2i", 0.0287, 0.7267, 0.3888], ["O", "2i", 0.2003, 0.3242, 0.9943], ["O", "2i", 0.2786, 0.972, 0.6724], ["O", "2i", 0.2847, 0.1783, 0.3665], ["O", "2i", 0.3551, 0.6391, 0.1784], ["O", "2i", 0.3655, 0.9451, 0.2048], ["O", "2i", 0.4041, 0.7715, 0.8954], ["O", "2i", 0.4987, 0.7057, 0.4147]], "relaxed_in": "r²SCAN", "starting_structure": "a measured one from the Crystallography Open Database"}, "values": {"conductivity_W_per_m_K": 2.1, "conductivity_by_axis_W_per_m_K": {"a": 2.6, "b": 1.2, "c": 2.6}, "principal_conductivities_W_per_m_K": [1.1, 2.6, 2.7], "isotopically_pure_conductivity_W_per_m_K": 2.2, "conductivity_in_100_nm_grains_W_per_m_K": 2.0, "conductivity_by_axis_within_one_100_nm_grain_W_per_m_K": {"a": 2.4, "b": 1.1, "c": 2.4}, "frequency_below_which_heat_is_carried_in_100_nm_grains_cm-1": {"50%": 81, "90%": 524}, "percent_of_heat_by_the_lowest_three_branches_in_100_nm_grains": 49, "lattice_thermal_diffusivity_mm2_per_s": 0.72, "isochoric_heat_capacity_MJ_per_m3_K": 2.99, "heat_carriers": {"median_free_path_nm": 5.7, "median_speed_km_per_s": 2.7, "median_lifetime_ps": 2.7, "percent_of_heat_capacity_that_carries_half_the_heat": 1.1}, "heat_carriers_along_the_best_direction": {"median_speed_km_per_s": 2.0, "median_lifetime_ps": 2.4, "percent_of_heat_capacity_that_carries_half_the_heat": 0.98}, "heat_carriers_along_the_worst_direction": {"median_speed_km_per_s": 1.9, "median_lifetime_ps": 4.5, "percent_of_heat_capacity_that_carries_half_the_heat": 0.22}, "frequency_below_which_heat_is_carried_cm-1": {"50%": 66, "90%": 475}, "percent_of_heat_by_frequency_cm-1": {"0 to 100": 59, "100 to 200": 15, "200 to 300": 8, "300 to 400": 4, "400 to 500": 3, "500 to 600": 2, "600 to 700": 1, "700 to 800": 1, "800 to 900": 1, "over 900": 4}, "percent_of_heat_by_branch": {"1": 22, "2": 18, "3": 15, "4": 1, "5": 1, "6": 1, "7 to 81": 42}, "modes_that_carry_the_most_heat": [{"branch": 1, "at": "q = (0, 0, 1/5)", "equivalent_wavevectors": 2, "frequency_cm-1": 23, "speed_km_per_s": 3.0, "lifetime_ps": 23, "percent_of_heat": 3.0}, {"branch": 3, "at": "q = (0, 1/5, 0)", "equivalent_wavevectors": 2, "frequency_cm-1": 47, "speed_km_per_s": 4.8, "lifetime_ps": 7.6, "percent_of_heat": 3.0}, {"branch": 3, "at": "q = (1/9, 0, 0)", "equivalent_wavevectors": 2, "frequency_cm-1": 50, "speed_km_per_s": 5.7, "lifetime_ps": 6.0, "percent_of_heat": 2.6}, {"branch": 3, "at": "q = (0, 0, 1/5)", "equivalent_wavevectors": 2, "frequency_cm-1": 51, "speed_km_per_s": 5.8, "lifetime_ps": 5.0, "percent_of_heat": 2.5}, {"branch": 1, "at": "q = (1/9, 0, 0)", "equivalent_wavevectors": 2, "frequency_cm-1": 23, "speed_km_per_s": 3.2, "lifetime_ps": 12, "percent_of_heat": 1.8}, {"branch": 2, "at": "q = (0, 0, 1/5)", "equivalent_wavevectors": 2, "frequency_cm-1": 35, "speed_km_per_s": 4.1, "lifetime_ps": 7.2, "percent_of_heat": 1.8}, {"branch": 2, "at": "q = (1/9, 0, 0)", "equivalent_wavevectors": 2, "frequency_cm-1": 31, "speed_km_per_s": 4.0, "lifetime_ps": 8.3, "percent_of_heat": 1.8}, {"branch": 3, "at": "q = (0, 1/5, 1/5)", "equivalent_wavevectors": 2, "frequency_cm-1": 59, "speed_km_per_s": 5.0, "lifetime_ps": 4.2, "percent_of_heat": 1.6}], "heat_capacity_weighted_anharmonic_linewidth_percent_of_frequency": 3.4, "cubic_forces_at_classical_thermal_displacements_percent_of_harmonic": 17, "four_phonon_percent_of_heat_carrying_phonons_scattering": 17, "tunnelling_percent_of_conductivity": 33}, "ground_state": {"method": "r²SCAN", "program": "dft", "energy_above_hull_meV_per_atom": 0, "magnetic_order": "none"}, "notes_on_the_results": {"notes": ["The direction of the lowest principal value lies 3° from the normal to a and c.", "The conductivity would be 17% higher without four-phonon scattering, and 1% lower in the relaxation-time approximation.", "Our own correction for the longest sound waves, which phono3py's mesh samples poorly, gives 10% of the conductivity.", "Tunnelling isn't calculated again for the mean values without four-phonon scattering, with one isotope of each element and in grains, but is held at 0.71 W/(m K).", "By the fitted force constants, the lowest optical mode at Γ is 80 cm⁻¹, with 56% of its kinetic energy on Ba (56% on Ba2) and 33% on O (11% on O1); and the lowest mode of the waves that double the cell, at q = (0, 1/2, 0), is 42 cm⁻¹, with 48% of its kinetic energy on Ba (38% on Ba1) and 36% on O.", "A separate calculation of its harmonic spectrum, by frozen waves, found no imaginary mode at its own wavevectors."]}, "run_times": {"this_property": ["Drawing of randomly displaced supercells: 6 s on 4 vCPUs (AMD EPYC).", "r²SCAN single point, 142 runs: from 7 s (81 atoms, 4 k-points) to 30 s (135 atoms, 6 k-points) on 16 vCPUs (AMD EPYC), summing to 32 min.", "r²SCAN single point, 4 runs: from 12 s to 14 s (both of those: 81 atoms, 3 k-points) on 4 vCPUs (AMD EPYC), summing to 53 s.", "r²SCAN DFPT permittivity and Born charges with their ground state (27 atoms, 36 k-points, further k-points of its own for the field's response): 19 s on 16 vCPUs (AMD EPYC).", "phono3py and FourPhonon, phonon Boltzmann transport with three-phonon scattering and randomly sampled four-phonon processes, after a fit of force constants to given forces (27 atoms, 225 three-phonon q-points): 21 min on 16 vCPUs (Intel Xeon).", "Together these used 14 vCPU-hours."]}}